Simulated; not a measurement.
{"subject": "A step of wet etching: the Ta–O bond of TaO(OH)₂–OTaO(OH)₂, attacked in water by H₃O⁺ (hydrolysis), with 1 further water molecule", "context": "The cluster is a free molecule that stands for one site of Ta₂O₅, with no lattice to hold it. A metal starts with at most four neighbours here, fewer than it has in many solids, and so may react far more easily than its film. Its levels include its uptake of water, which is taken to be fast, so they aren't like for like with a nonmetal's. It can take up only the case's own few waters, which it shares with any second metal, so it may still have too few. The etchant is met in acid baths. Clusters and etchants are crossed systematically, so this needn't be a workable etch, and one step's rate isn't a film's etch rate.", "cluster_smiles": "[O]=[Ta]([OH])([OH])[O:2][Ta:1](=[O])([OH])[OH]", "etchant_smiles": "[OH3+:3]", "numbered_atoms": "1 is the centre, 2 leaves it, and 3 or an atom like it attacks. Protons on N, O, S and halogens are free to move, so the names are of the starting forms.", "total_charge": 1, "method": {"search": "A learned potential (OrbMol-v2), with a correction for the solvent that we fitted to DFT, searched at random for the complexes, intermediates and saddles, with protons passing directly or by way of the other molecules. It kept only paths on which the named etchant breaks the named bond, though a water may bind the centre too, and which leave the cluster's other bonds whole. So an attack by another of the molecules, on another bond or on a capping group may be faster. It also left out structures with a further bridge to a metal, which can be much lower. Most of that search ran on a quicker network that we taught to copy the potential, which then refined the lowest. A second search tried more of the waters on each metal, and other ways of sharing them and their protons, at the minima and saddles of the likelier paths, and a third did so again at those that then seemed to decide the barrier. DFT converged those that seemed clearly lower, and ωB97M-V chose among them. B3LYP-D4 binds each of a metal's ligands about 10 kJ/mol more weakly than ωB97M-V. That, and its liking for H₃O⁺, were then allowed for in choosing those forms, the paths and the side wells. All structures are closed shells, so no path by way of radicals, or of the solid's own electrons and holes, was searched.", "structures_and_vibrations": "B3LYP-D4 in PySCF, in a C-PCM continuum of water with SMD's radii (but at least 2 Å for metals), then converged the lowest candidates, followed each saddle downhill to both its ends by relaxations in short steps, and gave the vibrations, by differences of its forces. Its basis is def2-SVP on H to F, and def2-TZVP on heavier atoms without the main groups' f functions, with diffuse functions on N, chalcogens and halogens. Every structure, vibration and energy here is from DFT or beyond. ", "energies": "Final energies are single points by PySCF, in the def2-TZVPD basis with density fitting, in SMD's continuum of water at 25 °C, with SMD18's radii for Br and I and at least 2 Å for each metal. Elements past Kr have def2's scalar-relativistic core potentials, and there is no other relativity, no spin–orbit coupling and no counterpoise correction. The second continuum is C-PCM, with 1.2 times the van der Waals radii (1.32 Å for H, and at least 2.4 Å for metals) and no surface tensions. The values in a vacuum are on the same structures. There most ions with two or more negative charges don't bind their last electrons, which only the basis holds in. CCSD(T) is a composite estimate of its basis limit in a vacuum, with ωB97M-V's solvation energy added: Hartree–Fock in quadruple zeta, MP2's correlation extrapolated from triple and quadruple zeta (both by PySCF), and Psi4's DLPNO-CCSD(T) less its local MP2 in triple zeta, with its normal cut-offs, but for a tight one on pairs and looser ones on triples. The bases are jun-cc-pV(n+d)Z for H, B to F and Al to Cl, cc-pwCVnZ for the d block, and aug-cc-pwCVnZ less its highest diffuse shell for the heavier p block, with core potentials from Cu on. The d block's outer cores and the heavier p block's d shells are correlated, and other cores are frozen. On 14 small reactions of ours, the local approximation was 0.014 eV (0.6% of their mean size) from canonical CCSD(T) on average, and at most 0.04 eV (3%), and bound every complex a little too weakly.", "charges_and_bond_orders": "Charges, Wiberg's bond orders (both in intrinsic atomic orbitals) and frontier levels are ωB97M-V's in SMD. Atoms are numbered by their lines in that point's own structure, and angles are in degrees.", "free_energies": "A free energy adds to each method's energy the zero-point and thermal terms of a rigid rotor and harmonic oscillator, with Grimme's free-rotor entropy for soft modes, at 1 mol/L. Each state is the lowest arrangement that was found for it, with no symmetry number or entropy of conformers, so values are for one bond. Changes of conformer and of hydrogen bonds, the moves of protons away from an intermediate's centre or within the reactants' and products' complexes, and a metal's uptake of water are all taken to be fast.", "barriers_and_rates": "The barrier is the largest rise in free energy along the path, from the separate reactants, their complex, or any intermediate that is reached before that rise's top. B3LYP-D4, with estimated thermal terms, judges which minima off the path are so reached. But where such a minimum seemed deep enough to raise the barrier, and its way in lay within about 30 kJ/mol of that top, ωB97M-V at 25 °C settles it for all methods. Every method's barrier is along the path that is lowest by ωB97M-V, which needn't be its own lowest. Rates are Eyring's, with no tunnelling or recrossing. The continuum is that of pure water at 25 °C at every temperature, which is a rough stand-in for a hot or concentrated bath, and its own entropy is counted in the energy. Bringing molecules together costs a gas's entropy here, so a barrier from the separate reactants probably grows too fast with temperature, by roughly 15 kJ/mol in 100 K, and these rates give no reliable activation energy."}, "known_errors": "These calculations missed their check against measurements, in every method. On 31 measured rates of molecules in water, ωB97M-V's barriers are 13 kJ/mol (17%) off on average, which is over a hundredfold in rate. It orders 49 of 53 clearly different pairs of molecules' rates rightly, but its differences are about as far off as the measured ones are large. Against 19 etch rates of Si, Ge and their compounds, each taken as one site's barrier, it's 27 kJ/mol (30%) off, and orders only 16 of 21 clear pairs rightly, so it doesn't predict selectivities. Its 22 activation energies are 30 kJ/mol (51%) too low on average. No molecule tested an oxidation, fluoride's attack on Si, or any bond of Si or Ge but Si–O, and nothing tested HfO₂, ZrO₂, a low-k film or any III–V compound but AlN. For metals, ωB97M-V's barriers are 15 kJ/mol (29%) too low on average for eight exchanges on dissolved Al and Ga. Against nine etch rates of metals' oxides they are 44 (54%) too low, and order only 8 of 14 clear pairs rightly. The continuum alone hydrates a small ion too weakly, so with few waters the separate reactants lie too high, by tens of kJ/mol where there are none, and the levels above them are too low. The barrier can still be much higher, with so little water to carry a proton or hydrate the group that leaves. Water's own path also runs in such a bath, so a barrier above water's doesn't mean that this etchant slows the step. In our own tests, three new searches in place of the one, with an earlier and less thorough way of following them up, moved 102 barriers by 4 kJ/mol (6%) on average, 13 of them by over 10, and by at most 26. Converging and vibrating the structures again in a triple-zeta basis on every atom moved 21 smaller cases' barriers by 1.2 kJ/mol (1.4%) on average, and by at most 4. The forces leave out the grid's response. Adding it, on a finer grid, moved 34 structures' free energies by 0.3 kJ/mol on average (0.4% of a typical barrier), and by at most 3.", "separate_reactants": {"about": "The zero of every level is the cluster alone at 1 mol/L, and the etchant together with its waters at 1 mol/L, each in the continuum. Its metal has taken up no more water there, so the other levels include any that it then binds.", "cluster": {"centre": "Ta6", "centre's_charge": 2.02, "centre's_neighbours": [{"atoms": "Ta6–O5", "group": "O(Ta), which leaves", "length_ang": 1.925, "bond_order": 0.86, "charge": -0.82, "hydrogen_bonds_accepted": 0}, {"atoms": "Ta6–O7", "group": "O", "length_ang": 1.758, "bond_order": 1.72, "charge": -0.82, "hydrogen_bonds_accepted": 0, "angle_from_the_leaving_atom": 108}, {"atoms": "Ta6–O8", "group": "OH", "length_ang": 1.923, "bond_order": 0.92, "charge": -0.82, "hydrogen_bonds_accepted": 0, "angle_from_the_leaving_atom": 110}, {"atoms": "Ta6–O9", "group": "OH", "length_ang": 1.923, "bond_order": 0.91, "charge": -0.82, "hydrogen_bonds_accepted": 0, "angle_from_the_leaving_atom": 110}], "highest_filled_eV": -11.182, "lowest_empty_eV": 0.544}, "etchant_with_its_waters": {"molecules": "H₃O⁺ + H₂O", "highest_filled_eV": -13.067}}, "mechanism": "hydrolysis, in which the metal's uptake of water isn't counted as a step of its own", "lowest_path_found": [{"point": "the reactants' complex", "molecules": "Ta₂H₉O₉⁺", "free_energy_at_25_C_kJ_per_mol": {"ωB97M-V": -58.8, "PBE0-D3(BJ)": -42.2, "r²SCAN-D4": -48.9, "LC-ωPBE-D3(BJ)": -59.3, "ωB97M-V in C-PCM": -99.3}, "energy_without_thermal_terms_by_ωB97M-V_kJ_per_mol": -111.6, "centre": "Ta6", "centre's_charge": 2.07, "centre's_neighbours": [{"atoms": "Ta6–O5", "group": "O(Ta), which leaves", "length_ang": 1.992, "bond_order": 0.69, "charge": -0.79, "hydrogen_bonds_accepted": 0}, {"atoms": "Ta6–O7", "group": "OH", "length_ang": 1.926, "bond_order": 0.91, "charge": -0.81, "hydrogen_bonds_accepted": 0, "angle_from_the_leaving_atom": 90}, {"atoms": "Ta6–O8", "group": "OH", "length_ang": 1.974, "bond_order": 0.77, "charge": -0.8, "hydrogen_bonds_accepted": 1, "angle_from_the_leaving_atom": 83}, {"atoms": "Ta6–O9", "group": "OH", "length_ang": 1.925, "bond_order": 0.91, "charge": -0.81, "hydrogen_bonds_accepted": 0, "angle_from_the_leaving_atom": 90}, {"atoms": "Ta6–O11", "group": "OH", "length_ang": 1.884, "bond_order": 1.06, "charge": -0.73, "hydrogen_bonds_accepted": 0, "angle_from_the_leaving_atom": 174}], "imaginary_modes_counted_as_real_per_cm": ["3i"]}, {"point": "saddle 1", "what": "Between the two ends of its descents, Ta6–O5 breaks.", "unstable_mode_per_cm": "58i", "that_mode_mostly_changes": ["O5–Ta6"], "free_energy_at_25_C_kJ_per_mol": {"ωB97M-V": -4.4, "PBE0-D3(BJ)": 4.2, "r²SCAN-D4": 1.1, "LC-ωPBE-D3(BJ)": -2.2, "ωB97M-V in C-PCM": -7.3}, "energy_without_thermal_terms_by_ωB97M-V_kJ_per_mol": -63.1, "note": "By ωB97M-V, with the thermal terms, it lies under a neighbouring minimum, and so is no barrier from that side.", "centre": "Ta6", "centre's_charge": 2.02, "centre's_neighbours": [{"atoms": "Ta6–O5", "group": "OH(Ta), which leaves", "length_ang": 3.25, "bond_order": 0.04, "charge": -0.79, "hydrogen_bonds_accepted": 0}, {"atoms": "Ta6–O7", "group": "OH", "length_ang": 1.922, "bond_order": 0.92, "charge": -0.81, "hydrogen_bonds_accepted": 0, "angle_from_the_leaving_atom": 67}, {"atoms": "Ta6–O8", "group": "OH", "length_ang": 1.947, "bond_order": 0.83, "charge": -0.79, "hydrogen_bonds_accepted": 1, "angle_from_the_leaving_atom": 83}, {"atoms": "Ta6–O9", "group": "OH", "length_ang": 1.949, "bond_order": 0.82, "charge": -0.79, "hydrogen_bonds_accepted": 1, "angle_from_the_leaving_atom": 69}, {"atoms": "Ta6–O11", "group": "O", "length_ang": 1.745, "bond_order": 1.81, "charge": -0.75, "hydrogen_bonds_accepted": 0, "angle_from_the_leaving_atom": 169}]}, {"point": "the products' complex", "molecules": "TaH₆O₅⁺ + TaH₃O₄", "free_energy_at_25_C_kJ_per_mol": {"ωB97M-V": -0.6, "PBE0-D3(BJ)": 3.4, "r²SCAN-D4": 4.3, "LC-ωPBE-D3(BJ)": 0.6, "ωB97M-V in C-PCM": 19.9}, "energy_without_thermal_terms_by_ωB97M-V_kJ_per_mol": -63.7, "centre": "Ta6", "centre's_charge": 2.04, "centre's_neighbours": [{"atoms": "Ta6–O5", "group": "OH(Ta), which leaves", "length_ang": 3.708, "bond_order": 0, "charge": -0.76, "hydrogen_bonds_accepted": 0}, {"atoms": "Ta6–O7", "group": "OH", "length_ang": 1.933, "bond_order": 0.87, "charge": -0.79, "hydrogen_bonds_accepted": 1}, {"atoms": "Ta6–O8", "group": "OH", "length_ang": 1.934, "bond_order": 0.86, "charge": -0.79, "hydrogen_bonds_accepted": 1}, {"atoms": "Ta6–O9", "group": "OH", "length_ang": 1.934, "bond_order": 0.86, "charge": -0.79, "hydrogen_bonds_accepted": 1}, {"atoms": "Ta6–O11", "group": "O", "length_ang": 1.747, "bond_order": 1.8, "charge": -0.75, "hydrogen_bonds_accepted": 0}]}], "barrier": {"at_25_C_kJ_per_mol": {"ωB97M-V": 58.2, "PBE0-D3(BJ)": 46.3, "r²SCAN-D4": 53.2, "LC-ωPBE-D3(BJ)": 59.9, "ωB97M-V in C-PCM": 119.2}, "range_over_the_methods_kJ_per_mol": 72.9, "that_range_as_percent_of_ωB97M-V's_barrier": 125, "by_ωB97M-V_it_runs": "from the reactants' complex to the products' complex", "its_parts_by_ωB97M-V_kJ_per_mol": {"energy_in_a_vacuum": 131.0, "the_continuum": -83.1, "zero_point_energy": 5.4, "thermal_enthalpy": -3.5, "minus_T_times_entropy": 8.4}, "the_same_rise_by_the_structures'_B3LYP-D4_kJ_per_mol": 41.4}, "rates": [{"celsius": 25, "barrier_by_ωB97M-V_kJ_per_mol": 58.2, "log10_of_the_rate_per_second_with_1_mol_per_L_of_etchant": {"ωB97M-V": 2.6, "PBE0-D3(BJ)": 4.7, "r²SCAN-D4": 3.5, "LC-ωPBE-D3(BJ)": 2.3, "ωB97M-V in C-PCM": -8.1}}, {"celsius": 80, "barrier_by_ωB97M-V_kJ_per_mol": 59.7, "log10_of_the_rate_per_second_with_1_mol_per_L_of_etchant": {"ωB97M-V": 4.0, "PBE0-D3(BJ)": 5.8, "r²SCAN-D4": 4.8, "LC-ωPBE-D3(BJ)": 3.8, "ωB97M-V in C-PCM": -5.0}}, {"celsius": 160, "barrier_by_ωB97M-V_kJ_per_mol": 62.0, "log10_of_the_rate_per_second_with_1_mol_per_L_of_etchant": {"ωB97M-V": 5.5, "PBE0-D3(BJ)": 6.9, "r²SCAN-D4": 6.1, "LC-ωPBE-D3(BJ)": 5.3, "ωB97M-V in C-PCM": -1.9}}], "net_reaction": {"about": "That bond's reaction with the neutral reagent, between separate molecules in the continuum with no explicit water, each at 1 mol/L but for water, which is pure. Against eight measured equilibria, ωB97M-V's net reactions are 28 kJ/mol (109%) too favourable for the four in which HF replaces a borate's OH, and 6 (47%) off on average for the rest.", "smiles": "O + [O]=[Ta]([OH])([OH])[O][Ta](=[O])([OH])[OH] >> [O]=[Ta]([OH])([OH])[OH] + [O]=[Ta]([OH])([OH])[OH]", "free_energy_at_25_C_kJ_per_mol": {"ωB97M-V": 5.1, "PBE0-D3(BJ)": 6.6, "r²SCAN-D4": 5.2, "LC-ωPBE-D3(BJ)": 6.6, "CCSD(T)": 13.6, "ωB97M-V in C-PCM": 5.5}, "energy_without_thermal_terms_by_ωB97M-V_kJ_per_mol": 28.0}, "starts_in_the_search": 11773, "doubts": ["Some of these results are doubtful; see the notes after them."], "series": ["MO(OH)₂–OMO(OH)₂, in which what changes is the element M", "TaO(OH)₂–OTaO(OH)₂ with each etchant"], "structures_ang": {"the separate cluster": ["O -0.142 1.440 -2.378", "Ta -0.532 1.682 -0.681", "O -2.404 2.093 -0.513", "O 0.510 3.146 0.005", "O -0.118 0.062 0.274", "Ta 0.558 -1.716 0.570", "O 1.246 -2.305 -0.937", "O -0.866 -2.887 1.118", "O 1.922 -1.690 1.924", "H -3.028 2.115 -1.255", "H 1.171 3.635 -0.509", "H -1.169 -3.655 0.610", "H 2.852 -1.922 1.772"], "the reactants' complex": ["O 2.335 -2.146 0.316", "Ta 1.745 -0.390 0.477", "O 1.732 -0.303 2.400", "O 3.223 0.407 -0.455", "O 0.082 -0.513 -0.378", "Ta -1.826 -0.127 -0.801", "O -2.364 -1.660 0.233", "O -1.414 1.591 0.080", "O -1.465 -0.398 -2.673", "O 1.079 1.696 0.720", "O -3.603 0.419 -1.110", "H 2.058 -1.054 2.922", "H 3.233 1.342 -0.715", "H -2.095 2.277 0.151", "H -0.599 -0.728 -2.961", "H 0.089 1.818 0.559", "H 1.341 2.215 1.497", "H -1.691 -2.263 0.588", "H -4.440 0.895 -1.155", "H 2.579 -3.078 0.305"], "saddle 1": ["O -1.216 3.135 -1.151", "Ta -0.002 1.730 -0.701", "O 0.435 1.788 1.120", "O 1.577 2.502 -1.426", "O 0.270 -0.012 -1.469", "Ta 0.432 -2.135 0.987", "O 1.539 -2.621 -0.507", "O 1.177 -0.619 1.956", "O -1.418 -1.808 0.468", "O -1.892 0.662 -0.330", "O 0.429 -3.491 2.086", "H 0.759 0.937 1.542", "H 1.810 2.787 -2.323", "H 1.505 -0.705 2.865", "H -2.152 -2.338 0.818", "H -1.810 -0.287 -0.016", "H -2.583 1.101 0.193", "H 2.007 -3.469 -0.560", "H 1.140 -0.227 -1.842", "H -2.007 3.070 -1.710"], "the products' complex": ["O -1.117 3.034 -1.349", "Ta 0.034 1.591 -0.885", "O 0.432 1.662 0.953", "O 1.682 2.351 -1.535", "O 0.208 0.038 -1.934", "Ta 0.424 -2.129 1.068", "O 1.251 -2.127 -0.679", "O 1.151 -0.677 2.118", "O -1.469 -1.815 0.819", "O -1.903 0.600 -0.291", "O 0.691 -3.661 1.866", "H 0.745 0.873 1.472", "H 2.041 3.190 -1.207", "H 1.579 -0.768 2.985", "H -1.833 -0.307 0.114", "H -2.478 1.121 0.294", "H -2.183 -2.415 1.085", "H 1.708 -2.880 -1.088", "H 0.623 -0.805 -1.608", "H -1.585 3.124 -2.196"]}, "notes_on_the_results": {"doubts": ["The highest point of the climb is the products' complex, and no saddle, so the barrier is only a rough one."]}, "run_times": ["search by a learned potential (OrbMol-v2) plus a model of solvation, 5 runs (7 to 20 atoms): 55 to 1,171 s each on 16 vCPUs (AMD EPYC).", "convergence of saddles, with the descents to their ends, by B3LYP-D4 in C-PCM water, in PySCF (20 atoms): 1,523 s on 8 vCPUs (Intel Xeon).", "relaxation of the lowest candidates by B3LYP-D4 in C-PCM water, in PySCF, 3 runs (13 to 20 atoms): 415 to 483 s each on 8 vCPUs (AMD EPYC).", "vibrations by B3LYP-D4 in C-PCM water, in PySCF, 4 runs (13 to 20 atoms): 232 to 1,094 s each on 16 vCPUs (AMD EPYC, Intel Xeon).", "def2-TZVPD single points in PySCF, in four functionals in SMD water, and in ωB97M-V also in C-PCM and a vacuum, 7 runs (3 to 20 atoms): 18 to 1,129 s each on 4 vCPUs (AMD EPYC, Intel Xeon).", "search by a learned potential (OrbMol-v2) plus a model of solvation, 3 runs (3 to 8 atoms): 10 to 170 s each on 4 vCPUs (AMD EPYC).", "relaxation of the lowest candidates by B3LYP-D4 in C-PCM water, in PySCF, 3 runs (3 to 8 atoms): 15 to 63 s each on 4 vCPUs (AMD EPYC).", "vibrations by B3LYP-D4 in C-PCM water, in PySCF, 3 runs (3 to 8 atoms): 7 to 147 s each on 4 vCPUs (AMD EPYC)."]}